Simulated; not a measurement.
{"formula": "ZnMnCr4S8", "space_group": "F-43m", "property": "piezoelectric response", "method": {"name": "r²SCAN, from the Berry phases and stresses of strained cells, the Born charges and the vibrations at Γ, at 0 K, with those charges from Berry phases, and with the electronic permittivity in HSE06, in its magnetic order", "program": "dft", "known_error": "In our tests of r²SCAN on three crystals like wurtzite, d₃₃ was 2 to 20% from the measured one, and a soft crystal's coefficients, or those whose electrons' and atoms' parts largely cancel, can be much further off; none of those tests was on a magnet."}, "notes": ["Perturbation theory here doesn't take r²SCAN with spin, so the electronic permittivity, on which k² and g rest in part, is HSE06's. In our tests HSE06's electronic permittivity was 5% below the measured one in MnO, and 7 to 25% below PBEsol+U's in four oxides.", "The coefficients are the independent ones of one domain, in Voigt's notation, with x along a and y in the plane of a and b. e is for a held strain, and d for a free crystal. Both change sign in the inverted crystal.", "The remaining notes are on the crystal's structure and ground state.", "r²SCAN can choose the wrong magnetic order, or give one to a crystal that really has none."], "caution": "Some of these results are doubtful; see the notes after them.", "structure": {"cell": {"a": 10.045}, "sites": [["Zn", "4a", 0, 0, 0], ["Mn", "4c", 0.25, 0.25, 0.25], ["Cr", "16e", 0.6246, 0.6246, 0.6246], ["S", "16e", 0.3861, 0.3861, 0.3861], ["S", "16e", 0.8651, 0.8651, 0.8651]], "relaxed_in": "r²SCAN", "starting_structure": "a calculated one from the Materials Project"}, "values": {"largest_longitudinal_e_C_per_m2": 0.08, "largest_longitudinal_d_pC_per_N": 0.8, "largest_shear_d_pC_per_N": 1.4, "size_of_hydrostatic_d_pC_per_N": 0.0, "largest_longitudinal_g_mV_m_per_N": 8.8, "largest_thickness_coupling_k2_percent": 0.0, "largest_shear_thickness_coupling_k2_percent": 0.1, "largest_clamped_film_e31f_C_per_m2": 0.07, "largest_harvesting_figure_GPa": 0.06, "e_C_per_m2": {"e14": 0.07}, "d_pC_per_N": {"d14": 1.4}, "elastic_constants_GPa": {"C11": 132, "C12": 70.1, "C44": 50.7}}, "ground_state": {"method": "r²SCAN", "program": "dft", "energy_above_hull_meV_per_atom": 1, "magnetic_order": "ferrimagnetic"}, "notes_on_the_results": {"notes": ["The longitudinal e is largest in size along [111], at +0.08 C/m². Of that, 0.00 comes from the electrons with the atoms held, and +0.08 from the atoms' shifts, to which the vibration at 369 cm⁻¹ (67% S and 27% Cr, by kinetic energy) gives +0.07.", "A plate's most nearly longitudinal thickness vibration has a coupling k² of under 0.1%, however the plate is cut. A shear thickness vibration's k² is up to 0.1%, with the normal along [110]. Its motion is along (x, y, z) = (0.00, 0.00, 1.00), with an e of 0.07 C/m² in size and a stiffness at zero field of 50.7 GPa. The static permittivity along that normal is 10.2.", "In a film that its substrate holds in the plane, the transverse coefficient e₃₁,f, which is the charge on its faces for a stretch in the plane, is up to 0.07 C/m² in size, with the film's normal along (x, y, z) = (0.53, 0.53, 0.66). With that normal, e₃₁,f is −0.07 C/m² for a stretch along (x, y, z) = (0.71, −0.71, 0.00), against −0.06 for one across that. Of the −0.07, 0.00 comes from the electrons with the atoms held, and −0.07 from the atoms' shifts, to which the vibration at 369 cm⁻¹ (67% S and 27% Cr, by kinetic energy) gives −0.06. The harvesting figure e₃₁,f²/ε is up to 0.06 GPa, with the normal along (x, y, z) = (0.53, 0.53, 0.66), where the film's relative permittivity is 10.2.", "In size, the largest longitudinal d is 0.8 pC/N, along [111]. The largest voltage coefficient g of a plate with electrodes on its faces, which is d over the free crystal's permittivity, both along its normal, is 8.8 mV m/N, along [111]. The largest shear coefficient of any cut is 1.4 pC/N in size, with the field along [001], and the shear in the plane normal to the field. The crystal isn't polar, so an equal pressure on all sides gives no polarisation.", "No total e here reaches 0.1 C/m², and two programs' values can differ by 0.02 C/m², so e and the figures that follow from it are rough.", "For comparison, the crystal was relaxed again and calculated wholly in PBEsol, with a U of 2.8 eV on Cr and 3.9 eV on Mn. Its volume there is 0.4% smaller. Its gap on the k-mesh is then 0.96 eV. That gives a largest longitudinal e of 0.12 C/m² and d of 1.3 pC/N. That relaxation, and any run in PBEsol with phonons or Berry phases, count in this record's times, but not in its values.", "The remaining notes are on the crystal's structure and ground state.", "Without a U, the gap in r²SCAN of a compound with moments on an open d shell can be several times too narrow."]}, "run_times": {"this_property": ["r²SCAN finite-difference Γ-point phonons with their ground state (14 atoms, 5×5×5 k-mesh, spin-polarised): 84 s on 16 vCPUs (AMD EPYC).", "r²SCAN single point with Berry-phase polarisation, 2 runs (14 atoms, spin-polarised): 28 s (6×6×6 k-mesh) and 40 s (7×7×7 k-mesh) on 4 vCPUs (AMD EPYC).", "r²SCAN single point with Berry-phase polarisation, 10 runs (14 atoms, spin-polarised): from 18 s to 32 s (both of those: 6×6×6 k-mesh) on 16 vCPUs (AMD EPYC), summing to 4.3 min.", "HSE06 single point (14 atoms, 3×3×3 k-mesh, spin-polarised): 23 s on 16 vCPUs (AMD EPYC).", "HSE06 DFPT permittivity and Born charges with their ground state (14 atoms, 3×3×3 k-mesh, further k-points of its own for the field's response, spin-polarised): 3.0 min on 32 vCPUs (AMD EPYC).", "PBEsol+U single point, 2 runs (14 atoms, spin-polarised): 12 s (4×4×4 k-mesh) and 16 s (6×6×6 k-mesh) on 4 vCPUs (AMD EPYC).", "PBEsol+U relaxation (14 atoms, 4×4×4 k-mesh, spin-polarised, 5 steps): 16 s on 4 vCPUs (AMD EPYC).", "PBEsol+U single point with band energies, 2 runs (14 atoms, 6×6×6 k-mesh, spin-polarised): 18 s (bands at 6 k-points) and 30 s (bands at 33 k-points) on 4 vCPUs (AMD EPYC).", "PBEsol+U DFPT Γ-point phonons, permittivity and Born charges with their ground state (14 atoms, 5×5×5 k-mesh, further k-points of its own for the field's response, spin-polarised): 88 s on 16 vCPUs (AMD EPYC).", "PBEsol+U single point with Berry-phase polarisation, 3 runs (14 atoms, 5×5×5 k-mesh, spin-polarised): 14 to 35 s each on 4 vCPUs (AMD EPYC), summing to 82 s.", "Together these used 3.9 vCPU-hours."]}}